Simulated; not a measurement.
{"formula": "Mg(VO)4(PO4)4", "space_group": "P1", "property": "magnetic ordering temperature, exchange couplings and magnons", "method": {"name": "r²SCAN+U (U = 1 eV on V) fit to collinear orders' energies, with a classical Monte Carlo", "program": "The DFT code and UppASD 6.0.2", "known_error": "On oxides and fluorides with a U it was mostly too low, and came within a quarter of the measured ordering temperature for 7 of 9 in our first test but only 1 of 11 in a second, where it gave 0.1 to 2 times the measured one, and it was far too high for a ferromagnetic iodide."}, "notes": ["These values belong to the calculated collinear order, which may well not be the real one, and another order would have others.", "The couplings are from the energies of collinear orders, with the relaxed crystal held. 23 runs were made, in cells of up to 58 atoms. The k-meshes have 32 to 64 points.", "The Curie–Weiss temperature is much rougher than an ordering temperature, and can have the wrong sign where couplings compete.", "A coupling's neighbours are the number of such pairs that an atom of its first site has, on average.", "With the same couplings, quantum spins S would have mean-field and Curie–Weiss temperatures (S + 1)/S times as large as these classical ones.", "With a U the couplings and magnons may still be too strong. Classical spins order too low, which can hide that in the temperature.", "An element's sites are numbered as they come in the structure.", "The remaining notes are on the crystal's structure and ground state.", "r²SCAN+U can choose the wrong magnetic order, or give one to a crystal that really has none.", "A U can give moments to a compound with one d electron that really has none, as it does the metal SrVO₃, and VO₂, whose ions really pair."], "caution": "Some of these results are doubtful; see the notes after them.", "values": {"curie_temperature_K": 1.6, "mean_field_temperature_K": 4.0, "curie_weiss_temperature_K": 3.9, "model_keeps_the_order": true, "magnon_bandwidth_meV": 3.3, "mean_spins_with_what_they_induce_μB": {"V1": 1.0, "V3": 1.0}, "chief_couplings": [{"pair": "V1–V3", "distance_Å": 3.59, "neighbours": 1, "J_meV": 0.47}, {"pair": "V1–V3", "distance_Å": 5.56, "neighbours": 1, "J_meV": 0.09}, {"pair": "V1–V3", "distance_Å": 5.73, "neighbours": 1, "J_meV": 0.2}, {"pair": "V1–V3", "distance_Å": 6.11, "neighbours": 1, "J_meV": 0.04}, {"pair": "V1–V1", "distance_Å": 5.12, "neighbours": 2, "J_meV": 0.15}, {"pair": "V1–V1", "distance_Å": 7.37, "neighbours": 2, "J_meV": 0.03}, {"pair": "V3–V3", "distance_Å": 5.12, "neighbours": 2, "J_meV": -0.08}, {"pair": "V3–V3", "distance_Å": 7.38, "neighbours": 2, "J_meV": 0.11}]}, "structure": {"cell": {"a": 5.125, "b": 7.371, "c": 10.141, "alpha": 69.65, "beta": 88.53, "gamma": 69.73}, "sites": [["Mg", "1a", -0.0025, -0.0034, -0.0019], ["V", "1a", 0.3752, 0.2984, 0.9698], ["V", "1a", 0.378, 0.7869, 0.7199], ["V", "1a", 0.4852, 0.8059, 0.2448], ["V", "1a", 0.9652, 0.3022, 0.455], ["P", "1a", 0.1045, 0.5844, 0.1628], ["P", "1a", 0.7263, 0.0864, 0.7391], ["P", "1a", 0.8084, 0.0904, 0.2551], ["P", "1a", 0.9942, 0.5615, 0.6639], ["O", "1a", 0.0331, 0.9398, 0.8], ["O", "1a", 0.0683, 0.4264, 0.5758], ["O", "1a", 0.0644, 0.4346, 0.8206], ["O", "1a", 0.1033, 0.9324, 0.2837], ["O", "1a", 0.1388, 0.4541, 0.0715], ["O", "1a", 0.1511, 0.4435, 0.3191], ["O", "1a", 0.1486, 0.7189, 0.6234], ["O", "1a", 0.2084, 0.0813, 0.5246], ["O", "1a", 0.3093, 0.7024, 0.1235], ["O", "1a", 0.3171, 0.0789, 0.0359], ["O", "1a", 0.4572, 0.5903, 0.8633], ["O", "1a", 0.5356, 0.9603, 0.7608], ["O", "1a", 0.5913, 0.9938, 0.3107], ["O", "1a", 0.6215, 0.5932, 0.3777], ["O", "1a", 0.6558, 0.2055, 0.842], ["O", "1a", 0.6782, 0.6971, 0.6289], ["O", "1a", 0.7042, 0.2276, 0.5866], ["O", "1a", 0.736, 0.1995, 0.0906], ["O", "1a", 0.7898, 0.2565, 0.3188], ["O", "1a", 0.8159, 0.7644, 0.1255]], "relaxed_in": "r²SCAN+U (U = 1 eV on V)", "starting_structure": "a calculated one from the Materials Project"}, "ground_state": {"method": "r²SCAN+U", "program": "dft", "energy_above_hull_meV_per_atom": 40, "magnetic_order": "ferromagnetic", "kind_of_order_is_decided_in_this_method": false}, "notes_on_the_results": {"notes": ["They are fitted to E = −Σ J e·e over pairs of unit vectors, so a positive J favours parallel spins. There are 11 couplings, out to 7.4 Å, which take in those of longer bonds. Of the couplings, 3 are too small to tell from none, and taken as none. The fit has no separate term for one bond within that reach, at 6.75 Å, so its coupling is either missing or taken in by others. The fit misses the energies by 0.01 meV per spin, where those energies span 0.82 meV per spin.", "All of one atom's couplings add up to: V1 +1.15, V3 +0.86 meV.", "In the model this order is stable against every small turn, so no spiral, canting or other order lies lower.", "In one direction its order has next to no stiffness, since its layers or chains are hardly coupled or since couplings cancel, and a lone layer or chain of such spins never quite orders. So the Monte Carlo's figure is only an estimate: the temperature at which the order spreads across the finite sample that was simulated, or across one of its layers. Whether and where the real crystal orders would depend on its anisotropy and on quantum fluctuations, which are left out.", "The magnons are from linear spin-wave theory without anisotropy, and some spins twist almost freely, at least in one direction, so no stiffness is given for the long waves.", "The remaining notes are on the crystal's structure and ground state.", "The magnetic order is undecided, since the lowest states are too close to rank with confidence."]}, "run_times": {"this_property": ["r²SCAN+U single point, 23 runs (spin-polarised): from 41 s (29 atoms, 64 k-points) to 2.8 min (58 atoms, 36 k-points) on 16 vCPUs (Intel Xeon), summing to 40 min.", "UppASD, classical Heisenberg Monte Carlo temperature scan with the model's ground state and spin waves (2 spins and 8 couplings per cell, supercells of some thousands of spins): 27 s on 16 vCPUs (AMD EPYC).", "Together these used 11 vCPU-hours."]}}